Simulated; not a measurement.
{"formula": "GaSb", "space_group": "F-43m", "property": "the optical frequencies, with the atoms that move in each", "method": {"name": "lattice dynamics at Γ, starting from the crystal as relaxed in AM05", "program": "VASP 6.6.1", "run_in": "AM05", "as_run": ["VASP calculated the vibrations at Γ from displacements in AM05, for the relaxed crystal."], "in_general": "The harmonic frequencies at the zone centre of the primitive cell are calculated in the ground state's own method and magnetic order, for a metal or an insulator. They leave out the longitudinal shift, anharmonicity and the rest of the zone, so they can't show that a crystal is stable. Against 15 or more crystals' measurements, r²SCAN's and HSE06's highest frequency was typically 2 or 3% off, more if soft. Our DFT code gives the force constants, or VASP the forces on displaced atoms, from which our own scripts take them. The scripts impose the crystal's symmetry and the acoustic sum rule, and find the modes."}, "notes": ["VASP calculated the vibrations at Γ from displacements in AM05, for the relaxed crystal."], "values": {"lowest_optical_vibration_at_Γ_in_cm⁻¹": 218, "highest_vibration_at_Γ_without_the_longitudinal_shift_in_cm⁻¹": 218}, "structure": {"cell": {"a": 6.126}, "sites": [["Ga", "4a", 0, 0, 0], ["Sb", "4c", 0.25, 0.25, 0.25]], "relaxed_in": "AM05", "starting_structure": "a calculated one from the Materials Project"}, "notes_on_the_results": {"notes": ["Optical vibrations at Γ in cm⁻¹: 218 (×3). Its kinetic energy is 64% Ga and 36% Sb.", "Each element's frequency in cm⁻¹, if one of its atoms moved in every primitive cell, all in step, with the other atoms held, as a root mean square over sites and directions: Ga 174 and Sb 132. The root mean square of all the frequencies at Γ, with the three acoustic ones as zero, is 154 cm⁻¹."]}, "run_times": {"this_calculation": ["VASP, AM05 forces in one displaced cell for Γ phonons, 4 runs (2 atoms, 15×15×15 k-mesh): 61 to 78 s each on 16 vCPUs, summing to 4.8 min."]}}